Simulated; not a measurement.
{"formula": "RuZnSb6", "space_group": "C2/m", "property": "electric field gradients and quadrupole couplings", "method": {"name": "r²SCAN+rVV10", "program": "dft", "known_error": "In our tests on 74 crystals, 83 quadrupole couplings of various elements lay typically 10% from the measured ones, and within 25% four times in five, though small ones can be far off."}, "notes": ["The gradients are for atoms at rest. Vzz is the tensor's principal value of largest size. A coupling is the size of eQVzz/h, for the isotope's tabulated quadrupole moment Q (Stone, IAEA, INDC(NDS)-0833, 2021). A site's number counts its element's sites in the structure's order.", "Spin–orbit coupling is left out, which can move the gradients at and beside Sb. In our tests it moved some heavy elements' by next to nothing, and Bi's in Bi₂Se₃ by over half."], "caution": "Some of these results are doubtful; see the notes after them.", "structure": {"cell": {"a": 13.354, "b": 9.365, "c": 9.475, "beta": 134.7}, "sites": [["Ru", "4e", 0.25, 0.25, 0], ["Zn", "4f", 0.25, 0.25, 0.5], ["Sb", "4i", 0.1423, 0, 0.2923], ["Sb", "4i", 0.169, 0, 0.0166], ["Sb", "8j", 0.0096, 0.3463, 0.8555], ["Sb", "8j", 0.1509, 0.156, 0.6613]], "relaxed_in": "r²SCAN+rVV10", "starting_structure": "a calculated one from the Alexandria database"}, "values": {"sites": {"Ru": {"Vzz_1e21_V_per_m2": 2.28, "asymmetry": 0.39, "isotope": "101Ru", "quadrupole_coupling_size_MHz": 25.3, "highest_NQR_line_MHz": 7.38}, "Zn": {"Vzz_1e21_V_per_m2": 0.93, "asymmetry": 0.47, "isotope": "67Zn", "quadrupole_coupling_size_MHz": 2.73, "highest_NQR_line_MHz": 0.787}, "Sb1": {"Vzz_1e21_V_per_m2": -5.59, "asymmetry": 0.24, "Vzz_axis": "at 62° to its shortest bond (to Zn)", "isotope": "121Sb", "quadrupole_coupling_size_MHz": 73.4, "highest_NQR_line_MHz": 21.8}, "Sb2": {"Vzz_1e21_V_per_m2": -29.6, "asymmetry": 0.76, "Vzz_axis": "along b", "isotope": "121Sb", "quadrupole_coupling_size_MHz": 389, "highest_NQR_line_MHz": 107}, "Sb3": {"Vzz_1e21_V_per_m2": -19.4, "asymmetry": 0.38, "Vzz_axis": "towards a neighbouring Ru", "isotope": "121Sb", "quadrupole_coupling_size_MHz": 255, "highest_NQR_line_MHz": 74.6}, "Sb4": {"Vzz_1e21_V_per_m2": -18.6, "asymmetry": 0.57, "Vzz_axis": "at 12° to its shortest bond (to Ru)", "isotope": "121Sb", "quadrupole_coupling_size_MHz": 244, "highest_NQR_line_MHz": 69.4}}}, "ground_state": {"method": "r²SCAN+rVV10", "program": "dft", "energy_above_hull_meV_per_atom": 95, "magnetic_order": "none"}, "notes_on_the_results": {"notes": ["By Löwdin's projections, Sb2's p orbital along the axis of Vzz holds 1.21 electrons, and the two across it 0.97 each on average; Sb3's p orbital along the axis of Vzz holds 1.21 electrons, and the two across it 1.06 each on average; Sb4's p orbital along the axis of Vzz holds 1.22 electrons, and the two across it 1.06 each on average. These counts move charge from anions to cations, so they compare only between sites with like neighbours, and to about 0.03 electron. In our tests such counts followed large changes of a gradient, but not always those of about 10%.", "At Ru and Zn, a coarser mesh of k-points may change the gradient by up to a quarter, or by 0.04 × 10²¹ V/m² where it is small."]}, "run_times": {"this_property": ["r²SCAN+rVV10 single point with electric field gradients, 2 runs (16 atoms): 20 s (500 k-points) and 39 s (6×6×6 k-mesh) on 16 vCPUs.", "r²SCAN+rVV10 single point (16 atoms, 6×6×6 k-mesh): 18 s on 16 vCPUs (AMD EPYC).", "Together these used 21 vCPU-minutes."]}}